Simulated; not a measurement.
{"formula": "NbO(PO4)", "space_group": "P4/n", "property": "band gap under pressure", "method": {"name": "r²SCAN, from cells of slightly less and more volume with the shape and atoms relaxed, at 0 K", "program": "dft", "known_error": "In our tests of r²SCAN on nine mostly stiff crystals without moments, the gap's dE/d ln V was on average 1.0 eV from the measured one and its dE/dP 7 meV per GPa, though a soft crystal's error per GPa can be many times that."}, "notes": ["The remaining notes are on the crystal's structure and ground state.", "In a wide-gap oxide of Ti, V, Nb, Ta, Mo or W, the gap in r²SCAN is typically 0 to 15% below the measured edge of absorption, by our tests."], "caution": "Some of these results are doubtful; see the notes after them.", "values": {"gap_slope_with_pressure_meV_per_GPa": null, "gap_slope_with_log_volume_eV": null, "least_direct_gap_slope_with_log_volume_eV": -0.8, "hydrostatic_bulk_modulus_GPa": 57.1}, "structure": {"origin_choice": 2, "cell": {"a": 6.419, "c": 4.103}, "sites": [["Nb", "2c", 0.25, 0.25, 0.2813], ["P", "2a", 0.25, 0.75, 0], ["O", "2c", 0.25, 0.25, 0.7097], ["O", "8g", 0.0561, 0.73, 0.786]], "relaxed_in": "r²SCAN", "starting_structure": "a measured one from the Crystallography Open Database"}, "ground_state": {"method": "r²SCAN", "program": "dft", "energy_above_hull_meV_per_atom": 0, "band_gap_eV": 3.82, "magnetic_order": "none"}, "notes_on_the_results": {"notes": ["With 0.5% less and more volume (steps of 0.005 in ln V), and the shape and atoms relaxed, the pressure changes by +0.297 and −0.274 GPa, which is a bulk modulus of 57.1 GPa. Each 1% of volume changes a by 0.28% and c by 0.44%.", "The r²SCAN gap changes by +21.4 meV when squeezed and by −36.0 meV when stretched. Those make no single slope, as the top of the valence bands moves to another k-point when squeezed. The squeezed side alone gives a dE/d ln V of −4.28 eV and the stretched side −7.19, and neither counts as a result.", "The least direct gap changes by +3.8 meV when squeezed and by −4.2 meV when stretched, so its dE/d ln V is −0.80 eV and its dE/dP is 14.0 meV per GPa.", "The usual steps of 2%, with a looser tolerance on the forces, were set aside, since their modulus differed from that of a first calculation of the elastic constants. The cause may be numerical, but these results may also hold only for small changes of volume.", "A slope of under 1 eV in the volume is within the method's error, so even its sign is unsure.", "The three cells that give the values were all relaxed in the DFT code. The run times, inputs and messages also cover those of the larger steps."]}, "run_times": {"this_property": ["r²SCAN relaxation in a fixed cell, 7 runs (14 atoms, 216 k-points): from 6 s (3 steps) to 22 s (6 steps) on 16 vCPUs, summing to 1.7 min.", "r²SCAN relaxation in a fixed cell, 5 runs (14 atoms, 216 k-points): from 45 s (3 steps) to 1.8 min (7 steps) on 4 vCPUs (Intel Xeon), summing to 6.1 min.", "r²SCAN single point with band energies, 6 runs (14 atoms): from 7 s (54 k-points, bands at 28 k-points) to 12 s (54 k-points, bands at 27 k-points) on 4 vCPUs (Intel Xeon), summing to 56 s.", "Together these used 56 vCPU-minutes."]}}